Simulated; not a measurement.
{"formula": "CuAlS2", "space_group": "I-42d", "property": "the elastic constants, and the bulk, shear and Young's moduli", "method": {"name": "small strains, starting from the crystal as relaxed in PBEsol", "program": "our DFT code", "run_in": "PBEsol", "as_run": ["Our DFT code strained the relaxed crystal, in PBEsol."], "in_general": "The cell is strained slightly along each independent direction, its atoms are relaxed, and the elastic constants are read from the stresses, in the ground state's own method and magnetic order. The moduli are Hill's means for a dense polycrystal at 0 K. They say how a perfect crystal gives at first, and nothing of when it yields or breaks. Our DFT code, VASP or ABINIT gives the forces and stresses, and our own scripts fit the constants to them. Outside our DFT code they also relax the atoms, and they correct VASP's stress for its cutoff."}, "notes": ["Our DFT code strained the relaxed crystal, in PBEsol."], "values": {"bulk_modulus_in_GPa": 91, "shear_modulus_in_GPa": 36, "Young's_modulus_in_GPa": 96}, "structure": {"cell": {"a": 5.254, "c": 10.462}, "sites": [["Cu", "4a", 0, 0, 0], ["Al", "4b", 0, 0, 0.5], ["S", "8d", 0.2515, 0.25, 0.125]], "relaxed_in": "PBEsol", "starting_structure": "a measured one from the Crystallography Open Database"}, "notes_on_the_results": {"notes": ["Elastic constants in GPa (atoms relaxed under strains of about 1%, x along a and y in the plane of a and b): C₁₁ = 120, C₁₂ = 74.0, C₁₃ = 77.1, C₃₃ = 124, C₄₄ = 49.8, C₆₆ = 49.0.", "A polycrystal, by Hill's mean: bulk modulus 91.1 GPa, shear modulus 36.2 GPa, Young's modulus 95.9 GPa, Poisson's ratio 0.32."]}, "run_times": {"this_calculation": ["Our DFT code, PBEsol relaxation in a fixed cell for the elastic constants, 4 runs (8 atoms, 147 k-points): from 15 s (5 steps) to 48 s (6 steps) on 4 vCPUs, summing to 1.8 min."]}}